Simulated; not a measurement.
{"formula": "HfNb2Mn", "space_group": "Immm", "property": "optical response and colour of a metal", "method": {"name": "r²SCAN", "program": "dft", "known_error": "In our tests on 21 metals, its reflectance near 633 nm missed the measured one by 4 percentage points in the median, but by 19 to 28 in copper, TiN and AuAl₂, and in an earlier test by 38 in VN."}, "notes": ["The spectrum is that of independent particles, without local fields or spin–orbit coupling. The free electrons' damping isn't calculated, but taken as 0.1 eV. The transitions between bands are smeared by 0.1 eV, and their lifetimes, which would smooth peaks and dips, are left out.", "A reflectance is a flat surface's at normal incidence, and the colour is that of its mirror reflection in daylight. They and ε are means over polarisations. The film is free-standing and has that mean ε, and the sunlight is AM1.5G. The sphere is far smaller than the wavelength, and a value for a range is a mean over photon energy. The dip is the lowest clear local minimum from 390 to 750 nm, and its place is only rough.", "The lowest plasmon is taken as the first energy at which ε₁ rises through zero with an ε₂ under 2, or under 5 if that zero is sharp. The strongest peak of energy loss can lie far higher. Over 8 eV ε₁ often grazes zero, so the plasmon can be many eV wide, and another zero could have counted. Its energy hasn't been tested against measurement."], "structure": {"cell": {"a": 3.204, "b": 4.488, "c": 9.398}, "sites": [["Hf", "2a", 0, 0, 0], ["Nb", "4j", 0.5, 0, 0.2696], ["Mn", "2c", 0.5, 0.5, 0]], "relaxed_in": "r²SCAN", "starting_structure": "a calculated one from the Alexandria database"}, "values": {"unscreened_plasma_energy_of_free_electrons_eV": 5.1, "least_unscreened_plasma_energy_over_polarisations_eV": 4.4, "polarisation_of_plasmon_and_onset": "along a", "lowest_plasmon_eV": 13.14, "interband_onset_eV": null, "reflectance_percent": {"450 nm": 63, "550 nm": 61, "633 nm": 59, "650 nm": 58}, "permittivity_at_633_nm": {"ε1": 6.2, "ε2": 32}, "dip_in_reflectance": {"wavelength_nm": 660, "reflectance_percent": 58}, "interband_ε2": {"0.5 eV": 88, "0.75 eV": 53, "1 eV": 33, "1.25 eV": 34, "1.5 eV": 30, "2 eV": 32, "3 eV": 23, "5 eV": 12}, "colour_CIELAB": {"L*": 82, "a*": -1, "b*": -1, "C*": 2}, "sunlight_absorbed_by_an_opaque_piece_percent": 37, "daylight_through_a_10_nm_film_percent": 12, "width_of_hyperbolic_range_eV": 0.0, "absorption_of_a_small_sphere_in_water_um2_per_um3": {"400 to 700 nm": 9.0, "700 to 1350 nm": 4.1}, "mean_interband_ε2_from_800_to_2500_nm": 43}, "ground_state": {"method": "r²SCAN", "program": "dft", "energy_above_hull_meV_per_atom": 115, "magnetic_order": "none"}, "notes_on_the_results": {"notes": ["The free electrons' plasma energy is 5.10 eV (5.8 along a, 5.0 along b and 4.4 along c). The plasmon is given for light polarised along a, where the crystal conducts best. That polarisation's ε₁ first rises through zero at 1.04 eV, but with an ε₂ of 35 that is too damped to count as a plasmon. The lowest zero that is sharp, or has little loss, is the plasmon at 13.14 eV.", "For light polarised along a, the ε₂ of the transitions between bands is already over 1 at 0.3 eV, the lowest energy that is looked at, so no onset is given. A clear window, in which it stays under 1 just above the plasmon, is looked for only where the plasmon lies under 5 eV.", "At 633 nm, depending on the polarisation, it reflects 57% along a, 58% along b and 61% along c, a contrast of 3 points by the unrounded values.", "The absorption of a small sphere of it in water has no strong, clear peak between 0.5 and 5 eV, but rises to 45 μm² per μm³ by 5 eV. The sphere's plasmon needs ε₁ near −3.5 and a small ε₂.", "From 1.04 eV to 1.72 eV, ε₁ is negative for one polarisation and positive for another, and that is the widest of several such stretches. But to count as hyperbolic it has to be larger in size than ε₂ in both, and no such range is 0.05 eV wide. Within that stretch it comes nearest at 1.48 eV, where ε is −2.1 + 32i along a, −4.8 + 36i along b and 17 + 24i along c."]}, "run_times": {"this_property": ["r²SCAN single point with independent-particle optics (4 atoms, 1,024 k-points, 76 bands, k·p interpolation between the k-points): 70 s on 4 vCPUs (AMD EPYC)."]}}